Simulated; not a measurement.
{"formula": "CsY(BH4)4", "space_group": "I4_1/a", "property": "dielectric response", "method": {"name": "r²SCAN perturbation theory, at 0 K", "program": "dft", "known_error": "In our tests against measurements, in r²SCAN, electronic permittivities of main-group and closed-shell compounds were typically 4% too high (65 crystals)."}, "notes": ["Harmonic stretches of bonds to H lie several per cent above the real ones.", "The indices and the reflectance, at normal incidence, hold well below the gap and above the vibrations, and the polarisability is by Clausius and Mossotti's relation. A single permittivity is a mean over directions, and the single index and the reflectance follow from the mean electronic permittivity. The principal indices are listed lowest first, and the birefringence is their spread.", "Tensors have x along a and y in the plane of a and b, and a Born tensor is that of the atom at its site's listed position, with a row for each direction of the field. An element's sites are numbered in the structure's order.", "The listed frequencies are harmonic, at Γ and transverse, with each degenerate set given once, and a negative one is imaginary. Stability away from Γ wasn't calculated.", "The remaining notes are on the crystal's structure and ground state.", "The gap in r²SCAN is typically 20 to 30% too narrow, by our tests."], "structure": {"origin_choice": 2, "cell": {"a": 7.576, "c": 18.629}, "sites": [["Cs", "4a", 0, 0.25, 0.125], ["Y", "4b", 0, 0.25, 0.625], ["B", "16f", 0.1124, -0.0022, 0.6962], ["H", "16f", 0.0435, 0.4712, 0.7099], ["H", "16f", 0.1203, 0.4681, 0.369], ["H", "16f", 0.1271, 0.0801, 0.9805], ["H", "16f", 0.1151, 0.446, 0.543]], "relaxed_in": "r²SCAN", "starting_structure": "a calculated one from the Materials Project"}, "values": {"static_permittivity": null, "electronic_permittivity": 2.37, "ionic_permittivity": null, "refractive_index": 1.54, "principal_refractive_indices": [1.536, 1.543, 1.543], "birefringence": 0.007, "reflectance_below_the_gap": 0.045, "electronic_polarisability_Å3_per_formula_unit": 20.1, "static_permittivity_tensor": null, "electronic_permittivity_tensor": [[2.38, 0, 0], [0, 2.38, 0], [0, 0, 2.36]], "born_charges_e": [{"site": "Cs", "mean": 1.32, "tensor": [[1.31, 0.02, 0], [-0.02, 1.31, 0], [0, 0, 1.36]]}, {"site": "Y", "mean": 2.73, "tensor": [[2.8, -0.07, 0], [0.07, 2.8, 0], [0, 0, 2.6]]}, {"site": "B", "mean": 0.1, "tensor": [[0.07, 0.01, 0.01], [0.01, 0.14, 0], [0.03, 0, 0.1]]}, {"site": "H1", "mean": -0.28, "tensor": [[-0.37, 0.12, 0], [0.18, -0.29, -0.08], [0.06, -0.11, -0.18]]}, {"site": "H2", "mean": -0.32, "tensor": [[-0.17, 0.09, 0.05], [0.09, -0.29, -0.11], [0.01, -0.03, -0.49]]}, {"site": "H3", "mean": -0.23, "tensor": [[-0.31, -0.11, 0.19], [-0.12, -0.14, 0.08], [0.18, 0.07, -0.23]]}, {"site": "H4", "mean": -0.3, "tensor": [[-0.49, 0.07, 0.06], [0, -0.2, 0.08], [0.13, 0.05, -0.19]]}], "infrared_active_frequencies_cm-1": [-132, 40, 46, 67, 139, 151, 173, 203, 406, 416, 474, 504, 510, 522, 1091, 1094, 1110, 1116, 1194, 1198, 1265, 1284, 1285, 1287, 2299, 2299, 2318, 2330, 2347, 2352, 2571, 2573], "permittivity_that_each_adds": null, "other_optical_frequencies_cm-1": [-104, 29, 43, 62, 65, 85, 95, 123, 146, 155, 159, 168, 174, 181, 190, 192, 414, 433, 435, 451, 470, 476, 480, 504, 510, 523, 526, 529, 1089, 1091, 1093, 1095, 1103, 1104, 1114, 1116, 1201, 1203, 1229, 1232, 1261, 1264, 1266, 1281, 1283, 1284, 1285, 1285, 2299, 2306, 2309, 2310, 2317, 2323, 2327, 2338, 2342, 2344, 2349, 2358, 2579, 2581, 2581, 2586], "highest_polar_longitudinal_frequency_cm-1": 2579}, "ground_state": {"method": "r²SCAN", "program": "dft", "energy_above_hull_meV_per_atom": 0, "magnetic_order": "none"}, "notes_on_the_results": {"notes": ["The static permittivity is too unsure to count as a result. A vibration at Γ is imaginary, at 132i cm⁻¹, so in r²SCAN the crystal would distort, unless zero-point motion or heat holds it. The ions' response holds only at a minimum. Moving the atoms along the vibration at 132i cm⁻¹ would lower the space group to I4_1. From the electrons and the real vibrations alone, the static permittivity would be 5.90 in the plane of a and b and 4.67 along c, with a mean of 5.49.", "The lowest optical vibration's kinetic energy is 99% H, and the highest one's 91% H.", "By site, the lowest vibration's kinetic energy is 34% H4, 33% H1 and 32% H2.", "The structure's symmetry forbids piezoelectricity."]}, "run_times": {"this_property": ["r²SCAN DFPT Γ-point phonons, permittivity and Born charges with their ground state (44 atoms, 3×3×3 k-mesh, further k-points of its own for the field's response): 47 s on 16 vCPUs (AMD EPYC)."]}}